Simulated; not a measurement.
{"material": "TiRh₃ on ZnO(000-1)", "family": "contacts to zinc oxide and gallium oxide", "design": {"semiconductor": "ZnO", "face": "(000-1)", "contact": "TiRh3"}, "name": "TiRh₃ on ZnO(000-1)", "semiconductor": "ZnO", "semiconductor_face": "(000-1)", "contact": "TiRh3", "contact_structure": "relaxed from COD 1537861", "contact_space_group": "Pm-3m", "spin": "none, so any magnetic order is left out", "terminating_element": null, "segregated_element": null, "method": "Periodic cells of alternating semiconductor and contact, each with two interfaces and its own orientation of the contact, which takes the strain. The learned potential PET-MAD chose each cell's endings and arrangement. Our DFT code then relaxed all but the semiconductor's middle in r²SCAN (PAW, 480 eV). A barrier joins r²SCAN's Fermi level to the bulk's HSE06 band edges through the electrostatic potential in that middle, with spin–orbit coupling in the valence edge. It is the named face's, and the interface energy is the mean of that face's and the opposite one's. The interface energy is against the bulk semiconductor and the strained contact, whose strain energy is the learned potential's, at the chemical potentials given, which are in the middle of any range that is left free, and against the pure element for any added atoms. That with no reservoir has each cell at the potentials that favour it least, of those that the two crystals allow. A relaxation has settled once its forces are under 0.12 eV/Å and the next step promises under 0.03 eV, or once they are under 0.35 eV/Å and two steps have gained under 0.03 eV.", "check_against_measurements": {"summary": "This method failed its comparison with measurements on such contacts. Against published electron barriers of 28 contacts on ZnO and β-Ga₂O₃, it was 0.57 eV off (root mean square), and 0.28 eV too low on average. The difference between two contacts was 0.75 eV off, which is worse than the 0.25 eV of predicting none, as it makes barriers vary with the metal far more than measured ones do. Compounds and interface energies are unchecked. That comparison came before the search was made to favour stoichiometric faces, and a rerun of most of its cases was still worse than predicting none. The calculated gaps of ZnO and β-Ga₂O₃ are only 2.50 and 4.19 eV, against a measured 3.35 (as quoted in Allen's thesis, University of Canterbury, 2008) and 4.88 (as quoted by Mock et al., Physical Review B 96, 245205, 2017), so hole barriers are probably too low. So these values are this method's, and aren't known to be a real contact's.", "properties": {}}, "notes": ["on this polar face the barrier is rough, as the potential's slope in the semiconductor's middle is followed in a straight line to the face", "every interface is clean and at 0 K; the search lets the outer 3 to 4 Å of each crystal mix, which for a reactive metal can take up most or all of the contact, as that may be only 11 Å thick", "the search is short and can miss the lowest arrangement, and the barriers have no image lowering or band bending", "the k-mesh is shifted to leave out the zone's centre, so states at a band's very edge aren't sampled; a negative barrier means that the Fermi level lies in the band, and its size is rough", "VASP supplied the band edges' small steps from the k-mesh to the true extrema, and the spin–orbit shift", "in choosing the cells, any more or less O than a stoichiometric face has was priced at whichever end of the semiconductor's range of chemical potentials favours it least", "the search could add or remove outer atoms, so the element that meets the contact needn't be the one that usually ends this face"], "caution": "Some of these results are doubtful; see the notes after them.", "electron_barrier_eV": 0.19, "hole_barrier_eV": 2.31, "hse06_band_gap_eV": 2.5, "interface_energy_J_per_m2": -0.2, "interface_energy_with_no_reservoir_J_per_m2": 1.33, "values_are": "means over the cells", "cells_without_a_result": 0, "barrier_standard_error_eV": 0.46, "barrier_standard_error_is": "from these cells' scatter", "chemical_potentials_against_the_elements_eV": {"Zn": -1.64, "O": -1.64, "Ti": -1.35, "Rh": -0.45}, "cells": [{"contact_face": "(111)", "contact_strains_percent": [3.8, 3.8], "area_angstrom2": 27.3, "formula": "O27Rh16Ti8Zn27", "electron_barrier_eV": -0.27, "hole_barrier_eV": 2.77, "interface_energy_J_per_m2": -0.18, "rough_electron_barrier_at_the_opposite_face_eV": -0.45, "k_mesh": [6, 6, 1], "largest_force_eV_per_angstrom": 0.056, "relaxation_settled": true, "thickest_mixed_layer_angstrom": 2.4, "contact_atoms": 24, "contact_atoms_over_3.6_angstrom_from_the_semiconductors": 8, "structure_from_the_learned_potential": {"lattice_angstrom": [[4.858, 2.805, 0.0], [-4.858, 2.805, 0.0], [-0.391, -2.465, 36.717]], "species": ["Ti", "Rh", "Rh", "Rh", "Zn", "Zn", "Rh", "Rh", "Zn", "Ti", "Ti", "O", "O", "O", "Zn", "Zn", "Zn", "O", "O", "O", "Zn", "Zn", "Zn", "O", "O", "O", "Zn", "Zn", "Zn", "O", "O", "O", "Zn", "Zn", "Zn", "O", "O", "O", "Zn", "Zn", "Zn", "O", "O", "O", "Zn", "Zn", "Zn", "O", "O", "O", "Zn", "Zn", "Zn", "O", "O", "O", "Ti", "Zn", "O", "O", "O", "Zn", "Zn", "Rh", "Rh", "Ti", "Ti", "Rh", "Rh", "Rh", "Ti", "Rh", "Rh", "Rh", "Ti", "Rh", "Rh", "Rh"], "cartesian_positions_angstrom": [[-0.607, 3.449, -15.45], [-0.574, 0.554, -15.329], [-2.974, 1.97, -15.342], [1.88, 2.05, -15.292], [1.068, 0.615, -13.352], [-1.442, 1.775, -13.26], [0.923, 3.414, -13.008], [3.334, 1.863, -12.914], [0.205, 5.314, -11.21], [1.849, 2.781, -11.015], [-1.471, 2.979, -10.865], [-3.141, 3.762, -10.19], [-1.877, 1.226, -10.111], [0.108, 3.409, -9.978], [-1.628, 0.965, -8.11], [1.613, 0.942, -8.121], [0.019, 3.731, -7.999], [4.85, 2.825, -7.568], [-1.636, 2.823, -7.504], [1.652, 2.792, -7.502], [-1.626, 2.809, -5.495], [-0.001, 0.009, -5.524], [1.629, 2.802, -5.492], [1.611, 0.934, -4.926], [-1.612, 0.939, -4.928], [0.003, 3.75, -4.942], [1.619, 0.935, -2.929], [-1.619, 0.935, -2.929], [0.0, 3.74, -2.929], [-1.619, 2.805, -2.296], [0.0, 0.0, -2.296], [1.619, 2.805, -2.296], [-1.619, 2.805, -0.316], [0.0, 0.0, -0.316], [1.619, 2.805, -0.316], [1.619, 0.935, 0.316], [-1.619, 0.935, 0.316], [0.0, 3.74, 0.316], [1.619, 0.935, 2.296], [-1.619, 0.935, 2.296], [0.0, 3.74, 2.296], [-1.619, 2.805, 2.929], [0.0, 0.0, 2.929], [1.619, 2.805, 2.929], [-1.61, 2.802, 4.899], [-0.007, -0.012, 4.889], [1.609, 2.807, 4.876], [1.614, 0.94, 5.524], [-1.632, 0.922, 5.547], [0.012, 3.737, 5.583], [-3.253, 3.747, 7.462], [0.018, 3.756, 7.544], [-1.64, 0.902, 7.493], [-1.638, 2.792, 8.052], [-4.855, 2.844, 8.156], [1.626, 2.76, 8.325], [1.52, 2.796, 10.347], [-4.873, 2.89, 10.138], [3.106, 3.73, 10.486], [-0.014, 3.776, 10.294], [1.701, 0.939, 10.708], [-1.629, 2.789, 9.993], [4.773, 2.035, 12.855], [2.412, 3.569, 12.691], [-0.196, 2.156, 12.822], [2.089, 0.974, 12.834], [-0.905, 0.934, 14.996], [-0.973, 3.73, 14.91], [1.503, 2.361, 14.876], [-3.338, 2.324, 14.839], [0.629, 3.783, 17.054], [0.672, 0.926, 17.057], [-1.776, 2.334, 17.068], [3.084, 2.342, 17.075], [2.292, 0.928, 19.292], [-2.588, 0.957, 19.239], [-0.143, -0.463, 19.247], [-0.131, 2.344, 19.213]]}, "structure_relaxed_in_r2scan": {"lattice_angstrom": [[4.858, 2.805, 0.0], [-4.858, 2.805, 0.0], [-0.446, -2.455, 36.715]], "species": ["Ti", "Rh", "Rh", "Rh", "Zn", "Zn", "Rh", "Rh", "Zn", "Ti", "Ti", "O", "O", "O", "Zn", "Zn", "Zn", "O", "O", "O", "Zn", "Zn", "Zn", "O", "O", "O", "Zn", "Zn", "Zn", "O", "O", "O", "Zn", "Zn", "Zn", "O", "O", "O", "Zn", "Zn", "Zn", "O", "O", "O", "Zn", "Zn", "Zn", "O", "O", "O", "Zn", "Zn", "Zn", "O", "O", "O", "Ti", "Zn", "O", "O", "O", "Zn", "Zn", "Rh", "Rh", "Ti", "Ti", "Rh", "Rh", "Rh", "Ti", "Rh", "Rh", "Rh", "Ti", "Rh", "Rh", "Rh"], "cartesian_positions_angstrom": [[-0.518, 3.407, -15.44], [-0.481, 0.499, -15.331], [-2.887, 1.92, -15.34], [1.941, 2.018, -15.293], [1.173, 0.58, -13.345], [-1.317, 1.744, -13.259], [0.993, 3.435, -13.016], [3.387, 1.858, -12.898], [0.203, 5.365, -11.217], [1.815, 2.82, -10.974], [-1.532, 3.046, -10.924], [-3.203, 3.779, -10.184], [-2.002, 1.284, -10.092], [0.046, 3.344, -10.0], [-1.66, 0.976, -8.141], [1.587, 0.94, -8.147], [-0.008, 3.719, -8.042], [4.815, 2.818, -7.583], [-1.666, 2.827, -7.491], [1.622, 2.791, -7.499], [-1.64, 2.81, -5.503], [-0.017, 0.008, -5.553], [1.616, 2.802, -5.507], [1.592, 0.932, -4.915], [-1.624, 0.936, -4.917], [-0.009, 3.751, -4.929], [1.619, 0.935, -2.929], [-1.619, 0.935, -2.929], [0.0, 3.74, -2.929], [-1.619, 2.805, -2.296], [0.0, 0.0, -2.296], [1.619, 2.805, -2.296], [-1.619, 2.805, -0.316], [0.0, 0.0, -0.316], [1.619, 2.805, -0.316], [1.619, 0.935, 0.316], [-1.619, 0.935, 0.316], [0.0, 3.74, 0.316], [1.619, 0.935, 2.296], [-1.619, 0.935, 2.296], [0.0, 3.74, 2.296], [-1.619, 2.805, 2.929], [0.0, 0.0, 2.929], [1.619, 2.805, 2.929], [-1.607, 2.805, 4.914], [-0.004, -0.008, 4.902], [1.614, 2.815, 4.88], [1.617, 0.949, 5.513], [-1.629, 0.924, 5.543], [0.016, 3.739, 5.575], [-3.254, 3.79, 7.46], [0.045, 3.743, 7.549], [-1.661, 0.897, 7.504], [-1.64, 2.806, 8.016], [-4.848, 2.843, 8.116], [1.631, 2.77, 8.357], [1.519, 2.845, 10.454], [-4.881, 2.903, 10.079], [3.129, 3.779, 10.489], [-0.042, 3.79, 10.342], [1.667, 0.951, 10.741], [-1.665, 2.835, 9.946], [4.751, 2.028, 12.88], [2.395, 3.608, 12.682], [-0.18, 2.143, 12.84], [2.078, 0.937, 12.844], [-0.905, 0.938, 15.056], [-0.977, 3.707, 14.92], [1.524, 2.358, 14.893], [-3.337, 2.309, 14.864], [0.63, 3.732, 17.077], [0.678, 0.906, 17.078], [-1.772, 2.311, 17.093], [3.097, 2.31, 17.083], [2.325, 0.918, 19.306], [-2.569, 0.921, 19.256], [-0.138, -0.487, 19.248], [-0.117, 2.309, 19.222]]}}, {"contact_face": "(100)", "contact_strains_percent": [3.8, -0.1], "area_angstrom2": 45.4, "formula": "O45Rh27Ti15Zn43", "electron_barrier_eV": 0.65, "hole_barrier_eV": 1.85, "interface_energy_J_per_m2": -0.22, "rough_electron_barrier_at_the_opposite_face_eV": -0.76, "depth_of_the_deepest_atom_whose_bonding_differs_from_the_bulks_angstrom": 5.0, "k_mesh": [6, 4, 1], "largest_force_eV_per_angstrom": 0.089, "relaxation_settled": true, "thickest_mixed_layer_angstrom": 2.7, "contact_atoms": 42, "contact_atoms_over_3.6_angstrom_from_the_semiconductors": 18, "structure_from_the_learned_potential": {"lattice_angstrom": [[4.858, 2.805, 0.0], [-6.478, 5.61, 0.0], [1.685, 1.016, 37.066]], "species": ["Rh", "Rh", "Rh", "Rh", "Rh", "Rh", "Zn", "Ti", "Zn", "Rh", "Ti", "Ti", "O", "Zn", "O", "O", "Ti", "Ti", "O", "Zn", "O", "O", "Zn", "O", "Zn", "O", "Zn", "O", "O", "Zn", "Zn", "Zn", "Zn", "Zn", "Zn", "Zn", "O", "O", "O", "O", "O", "Zn", "Zn", "Zn", "Zn", "Zn", "O", "O", "O", "O", "O", "Zn", "Zn", "Zn", "Zn", "Zn", "O", "O", "O", "O", "O", "Zn", "Zn", "Zn", "Zn", "Zn", "O", "O", "O", "O", "O", "Zn", "Zn", "Zn", "Zn", "Zn", "O", "O", "O", "O", "O", "Zn", "Zn", "Zn", "Zn", "Zn", "O", "O", "O", "O", "O", "Zn", "Zn", "Zn", "Zn", "O", "O", "O", "O", "O", "Ti", "Rh", "Ti", "Rh", "Ti", "Ti", "Rh", "Rh", "Rh", "Rh", "Rh", "Rh", "Ti", "Ti", "Ti", "Rh", "Rh", "Rh", "Rh", "Rh", "Rh", "Rh", "Rh", "Rh", "Ti", "Ti", "Ti", "Rh", "Rh", "Rh"], "cartesian_positions_angstrom": [[-1.656, 3.952, -15.41], [0.759, 5.34, -15.373], [-0.576, 7.647, -15.37], [-2.987, 6.26, -15.42], [-0.343, 1.59, -15.276], [2.105, 2.998, -15.267], [-2.45, 8.094, -13.662], [2.566, 4.994, -13.556], [0.174, 3.471, -13.63], [-3.488, 4.434, -13.534], [-1.051, 5.764, -13.538], [-4.898, 6.68, -13.652], [2.731, 4.667, -11.64], [0.489, 6.635, -11.386], [-1.174, 5.591, -11.333], [-4.98, 7.176, -11.785], [-1.541, 3.737, -11.024], [1.763, 3.148, -10.903], [0.091, 3.469, -10.057], [-3.005, 6.34, -11.861], [-3.004, 3.856, -9.952], [2.76, 2.609, -9.565], [0.155, 3.543, -7.967], [-3.282, 5.663, -7.499], [-3.225, 3.747, -8.026], [0.058, 0.061, -7.509], [3.069, 3.578, -7.858], [0.007, 5.518, -7.556], [-1.611, 2.71, -7.512], [1.636, 1.243, -7.712], [-1.602, 6.566, -7.815], [-3.25, 5.61, -5.458], [-1.61, 2.797, -5.502], [0.022, 5.584, -5.51], [-0.002, 0.019, -5.453], [1.607, 2.845, -5.69], [1.612, 0.992, -4.941], [-3.23, 3.737, -4.935], [-1.602, 6.542, -4.952], [3.205, 3.723, -4.931], [0.016, 3.723, -4.929], [1.619, 0.935, -2.929], [-3.239, 3.74, -2.929], [-1.619, 6.545, -2.929], [3.239, 3.74, -2.929], [0.0, 3.74, -2.929], [-3.239, 5.61, -2.296], [-1.619, 2.805, -2.296], [0.0, 5.61, -2.296], [0.0, 0.0, -2.296], [1.619, 2.805, -2.296], [-3.239, 5.61, -0.316], [-1.619, 2.805, -0.316], [0.0, 5.61, -0.316], [0.0, 0.0, -0.316], [1.619, 2.805, -0.316], [1.619, 0.935, 0.316], [-3.239, 3.74, 0.316], [-1.619, 6.545, 0.316], [3.239, 3.74, 0.316], [0.0, 3.74, 0.316], [1.619, 0.935, 2.296], [-3.239, 3.74, 2.296], [-1.619, 6.545, 2.296], [3.239, 3.74, 2.296], [0.0, 3.74, 2.296], [-3.239, 5.61, 2.929], [-1.619, 2.805, 2.929], [0.0, 5.61, 2.929], [0.0, 0.0, 2.929], [1.619, 2.805, 2.929], [-3.232, 5.626, 4.911], [-1.632, 2.788, 4.902], [-0.012, 5.601, 4.898], [0.016, -0.005, 4.915], [1.613, 2.791, 4.91], [1.634, 0.934, 5.561], [-3.252, 3.742, 5.515], [-1.608, 6.537, 5.554], [3.234, 3.727, 5.517], [-0.014, 3.733, 5.534], [-3.269, 3.751, 7.462], [-0.054, 3.719, 7.487], [3.296, 3.659, 7.487], [1.59, 0.912, 7.555], [-1.568, 6.617, 7.536], [-6.463, 5.619, 8.151], [-3.189, 5.616, 8.128], [-1.676, 2.763, 8.103], [1.593, 2.816, 8.132], [0.013, 5.581, 8.19], [-3.046, 5.655, 10.021], [-2.018, 2.473, 9.959], [1.496, 3.038, 10.026], [0.251, 5.381, 10.107], [-1.426, 4.376, 10.678], [2.091, 1.348, 10.85], [-0.265, 1.96, 10.797], [-4.489, 4.504, 10.858], [-2.079, 7.35, 11.139], [0.594, 0.389, 11.496], [1.778, 4.448, 12.174], [2.976, 2.022, 12.442], [-1.811, 5.534, 12.413], [-0.58, 3.251, 12.205], [-4.098, 3.886, 12.553], [-1.048, 1.165, 13.991], [-1.249, 7.337, 14.168], [1.255, 2.571, 14.141], [-3.778, 5.893, 14.19], [-2.291, 3.536, 14.184], [0.045, 4.94, 14.272], [-4.304, 4.008, 16.08], [-0.522, 3.042, 16.104], [3.264, 2.175, 16.035], [-1.87, 5.442, 16.054], [1.957, 4.45, 16.011], [0.803, 0.751, 16.041], [-2.404, 3.535, 17.918], [1.384, 2.612, 17.935], [-1.335, 7.293, 17.942], [-3.765, 5.893, 17.926], [0.04, 4.944, 17.919], [-1.058, 1.201, 17.947], [-4.29, 4.02, 19.743], [-0.511, 3.071, 19.769], [3.244, 2.144, 19.81], [-1.872, 5.407, 19.796], [1.931, 4.46, 19.845], [0.823, 0.771, 19.848]]}, "structure_relaxed_in_r2scan": {"lattice_angstrom": [[4.858, 2.805, 0.0], [-6.478, 5.61, 0.0], [1.606, 0.986, 36.864]], "species": ["Rh", "Rh", "Rh", "Rh", "Rh", "Rh", "Zn", "Ti", "Zn", "Rh", "Ti", "Ti", "O", "Zn", "O", "O", "Ti", "Ti", "O", "Zn", "O", "O", "Zn", "O", "Zn", "O", "Zn", "O", "O", "Zn", "Zn", "Zn", "Zn", "Zn", "Zn", "Zn", "O", "O", "O", "O", "O", "Zn", "Zn", "Zn", "Zn", "Zn", "O", "O", "O", "O", "O", "Zn", "Zn", "Zn", "Zn", "Zn", "O", "O", "O", "O", "O", "Zn", "Zn", "Zn", "Zn", "Zn", "O", "O", "O", "O", "O", "Zn", "Zn", "Zn", "Zn", "Zn", "O", "O", "O", "O", "O", "Zn", "Zn", "Zn", "Zn", "Zn", "O", "O", "O", "O", "O", "Zn", "Zn", "Zn", "Zn", "O", "O", "O", "O", "O", "Ti", "Rh", "Ti", "Rh", "Ti", "Ti", "Rh", "Rh", "Rh", "Rh", "Rh", "Rh", "Ti", "Ti", "Ti", "Rh", "Rh", "Rh", "Rh", "Rh", "Rh", "Rh", "Rh", "Rh", "Ti", "Ti", "Ti", "Rh", "Rh", "Rh"], "cartesian_positions_angstrom": [[-1.594, 3.944, -15.222], [0.877, 5.366, -15.212], [-0.468, 7.705, -15.198], [-2.955, 6.275, -15.2], [-0.26, 1.618, -15.085], [2.175, 3.019, -15.079], [-2.358, 8.135, -13.511], [2.597, 4.985, -13.346], [0.234, 3.514, -13.446], [-3.381, 4.422, -13.221], [-0.995, 5.821, -13.627], [-4.812, 6.714, -13.452], [2.779, 4.645, -11.446], [0.178, 6.454, -11.229], [-1.471, 5.785, -10.22], [-4.722, 7.156, -11.572], [-1.736, 3.848, -10.788], [1.682, 3.196, -10.79], [0.002, 3.441, -9.976], [-2.78, 6.354, -11.638], [-3.238, 3.653, -9.842], [2.589, 2.644, -9.311], [0.176, 3.592, -7.895], [-3.235, 5.732, -7.506], [-3.289, 3.802, -7.915], [0.19, -0.019, -7.629], [3.418, 3.782, -8.027], [-0.007, 5.52, -7.481], [-1.625, 2.782, -7.455], [1.71, 1.338, -7.827], [-1.566, 6.476, -8.305], [-3.238, 5.651, -5.506], [-1.625, 2.774, -5.456], [-0.021, 5.597, -5.503], [0.021, -0.014, -5.587], [1.564, 2.807, -5.722], [1.599, 0.956, -4.915], [-3.247, 3.758, -4.926], [-1.614, 6.562, -4.906], [3.211, 3.678, -4.958], [-0.001, 3.727, -4.892], [1.619, 0.935, -2.929], [-3.239, 3.74, -2.929], [-1.619, 6.545, -2.929], [3.239, 3.74, -2.929], [0.0, 3.74, -2.929], [-3.239, 5.61, -2.296], [-1.619, 2.805, -2.296], [0.0, 5.61, -2.296], [0.0, 0.0, -2.296], [1.619, 2.805, -2.296], [-3.239, 5.61, -0.316], [-1.619, 2.805, -0.316], [0.0, 5.61, -0.316], [0.0, 0.0, -0.316], [1.619, 2.805, -0.316], [1.619, 0.935, 0.316], [-3.239, 3.74, 0.316], [-1.619, 6.545, 0.316], [3.239, 3.74, 0.316], [0.0, 3.74, 0.316], [1.619, 0.935, 2.296], [-3.239, 3.74, 2.296], [-1.619, 6.545, 2.296], [3.239, 3.74, 2.296], [0.0, 3.74, 2.296], [-3.239, 5.61, 2.929], [-1.619, 2.805, 2.929], [0.0, 5.61, 2.929], [0.0, 0.0, 2.929], [1.619, 2.805, 2.929], [-3.228, 5.627, 4.915], [-1.623, 2.793, 4.909], [-0.0, 5.6, 4.903], [0.018, -0.003, 4.932], [1.617, 2.795, 4.913], [1.638, 0.939, 5.545], [-3.242, 3.743, 5.512], [-1.6, 6.532, 5.534], [3.234, 3.733, 5.507], [-0.007, 3.734, 5.536], [-3.254, 3.752, 7.471], [-0.039, 3.725, 7.505], [3.285, 3.668, 7.498], [1.606, 0.923, 7.56], [-1.556, 6.602, 7.537], [-6.455, 5.616, 8.074], [-3.182, 5.616, 8.122], [-1.661, 2.768, 8.096], [1.599, 2.817, 8.145], [0.031, 5.589, 8.184], [-3.036, 5.665, 10.024], [-2.016, 2.49, 9.975], [1.464, 3.05, 10.063], [0.271, 5.395, 10.125], [-1.411, 4.406, 10.636], [2.127, 1.361, 10.853], [-0.255, 1.96, 10.784], [-4.473, 4.517, 10.865], [-2.049, 7.401, 11.122], [0.615, 0.423, 11.546], [1.791, 4.469, 12.165], [3.008, 2.019, 12.455], [-1.806, 5.534, 12.393], [-0.611, 3.244, 12.213], [-4.121, 3.886, 12.574], [-1.039, 1.179, 13.964], [-1.274, 7.33, 14.163], [1.26, 2.564, 14.101], [-3.789, 5.88, 14.162], [-2.308, 3.522, 14.187], [0.02, 4.916, 14.251], [-4.317, 3.997, 16.086], [-0.515, 3.048, 16.098], [3.26, 2.175, 16.034], [-1.875, 5.427, 16.044], [1.944, 4.448, 15.992], [0.8, 0.745, 16.017], [-2.409, 3.527, 17.91], [1.372, 2.6, 17.911], [-1.332, 7.297, 17.923], [-3.766, 5.894, 17.913], [0.039, 4.938, 17.905], [-1.069, 1.19, 17.918], [-4.302, 4.012, 19.732], [-0.508, 3.054, 19.748], [3.242, 2.152, 19.776], [-1.869, 5.408, 19.76], [1.92, 4.445, 19.832], [0.813, 0.753, 19.844]]}}], "notes_on_the_results": {"notes": ["in cell 1 one or more of the contact's atoms have at least four O neighbours, as in their oxide, which the mixed layer's thickness can miss; the barrier is that of this reacted interface", "at electron barriers under 0.37 eV the Fermi level is inside r²SCAN's own conduction band, whose electrons may hold the barrier up", "in all of its cells the two crystals have mixed, so the interface isn't abrupt: the barrier there is that of the mixed layer found, and not of the contact's own crystal and face, and the interface energy includes the heat of that reaction, as far as this thin cell and short search let it go", "the search could add or remove atoms at the chemical potentials given, as if from a reservoir, and the interface energy includes what that gained; had the two crystals been their only source, with pure elements left over, the same cells would give 1.33 J/m², or less if those elements reacted in turn"]}, "run_times": ["structure search with the learned potential PET-MAD, 2 runs (78 to 130 atoms): 450 to 779 s each on 16 vCPUs (AMD EPYC).", "r²SCAN relaxation in our DFT code, 2 runs (78 to 130 atoms): 98 to 422 s each on 16 vCPUs (AMD EPYC, Intel Xeon).", "r²SCAN single point in our DFT code (78 atoms): 367 s on 16 vCPUs (Intel Xeon).", "r²SCAN single point in our DFT code (130 atoms): 155 s on 16 vCPUs (AMD EPYC)."]}